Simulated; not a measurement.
{"formula": "AgGaP2Se6", "space_group": "P-31c", "property": "large polarons", "method": {"name": "r²SCAN+rVV10, by Fröhlich's model and Feynman's solution of it, from the band masses, the Born charges and the vibrations at Γ, with the response to a field in r²SCAN", "program": "dft", "known_error": "In our tests on six simple semiconductors and halides, the electrons' coupling lay within 20% of the value that follows from measurements in five (listed by Devreese, arXiv:cond-mat/0004497) and was half of it in CuCl (whose measured phonon we took from memory), and holes, edges of d or f bands and compounds of Pb, Bi or Po weren't tested."}, "notes": ["Spin–orbit coupling is left out. Where an edge is made of the levels of Se, other than s levels, it can change that carrier's mass severalfold, and the other values change with the mass.", "Masses are in electron masses, at the polar phonons' energy from each band edge, and α is the Fröhlich coupling. The model leaves out short-range forces, which can trap a carrier whatever its α.", "Here k is in the reciprocal vectors of the cell that is given.", "The remaining notes are on the crystal's structure and ground state.", "A real form can lie above another if it is made at high pressure or temperature. DFT can also misrank two forms, as r²SCAN puts rutile above anatase, and hcp Co above bcc.", "r²SCAN+rVV10 puts Cu's and Ag's filled d levels too high, so such a compound's gap is typically 0.6 to 1.1 eV too narrow, and can close."], "caution": "Some of these results are doubtful; see the notes after them.", "values": {"electron_frohlich_coupling": 0.58, "electron_polaron_binding_meV": 11, "electron_polaron_mass_m_e": 0.24, "hole_frohlich_coupling": null, "hole_polaron_binding_meV": null, "hole_polaron_mass_m_e": null, "mean_longitudinal_polar_phonon_meV": 19}, "structure": {"cell": {"a": 6.372, "c": 13.404}, "sites": [["Ag", "2c", "1/3", "2/3", 0.25], ["Ga", "2a", 0, 0, 0.25], ["P", "4f", "1/3", "2/3", 0.6665], ["Se", "12i", 0.0171, 0.32, 0.6222]], "relaxed_in": "r²SCAN+rVV10", "starting_structure": "a measured one from the Crystallography Open Database"}, "ground_state": {"method": "r²SCAN+rVV10", "program": "dft", "energy_above_hull_meV_per_atom": 6, "magnetic_order": "none"}, "notes_on_the_results": {"notes": ["ε∞ is 8.52 and ε₀ is 14.5, and 1/ε∞ − 1/ε₀, as a mean over directions, is 0.0456. The longitudinal polar modes that screen most lie between 12 and 53 meV. One mean stands for them only roughly.", "Electrons, at Γ: the conductivity mass is 0.22, and α uses ⟨√m⟩² = 0.22. Summed over the polar modes, α is 0.58, and with a mean phonon of 19 meV the length √(ħ/2mω) is 30.1 Å. The polaron is bound by 11.3 meV, and its mass is 0.24.", "Holes, at M: the conductivity mass is 0.98, and α uses ⟨√m⟩² = 1.4. Summed over the polar modes, α is 1.45, and with a mean phonon of 19 meV the length √(ħ/2mω) is 12.0 Å. The polaron is bound by 28.6 meV, and its mass is 1.5. With the band's anisotropy, the coupling is taken to add to the polaron's mass as α = 2.12 would in a round band. By direction and band, the masses run from about 0.41 to 7.2 or more, so one mass stands for them only roughly. None of these numbers for the holes counts as a value, since in r²SCAN+rVV10 another valley at a point near k = (0.13, 0.13, 0.16), or a flat stretch of the band, lies within 0.05 eV of their edge, and the model leaves that out.", "With so narrow a calculated gap, ε∞ and a light band's mass can be far off, and the polarons' values with them.", "The remaining notes are on the crystal's structure and ground state.", "The crystal lies 6 meV per atom above another structure of this formula, a measured one (COD 1509346) in space group Pbca."]}, "run_times": {"this_property": ["r²SCAN+rVV10 finite-difference Γ-point phonons with their ground state (20 atoms, 75 k-points): 2.5 min on 16 vCPUs (AMD EPYC).", "r²SCAN DFPT permittivity and Born charges with their ground state (20 atoms, 75 k-points, 147-point k-mesh for the density and further k-points of its own for the field's response): 2.0 min on 16 vCPUs (AMD EPYC).", "r²SCAN+rVV10 single point with band energies, 4 runs (20 atoms, 75 k-points): from 11 s (bands at 12 k-points) to 34 s (bands at 98 k-points) on 16 vCPUs (Intel Xeon), summing to 82 s.", "Together these used 94 vCPU-minutes."]}}